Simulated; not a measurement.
{"property": "core-level binding energies and their shifts (XPS)", "surface": "Ir(111), with a quarter layer of O in fcc hollows (2×2)", "species": "NbCl5 (niobium pentachloride), after a reaction on the surface. It is split into Cl4Nb (bonded to the surface's Ir and O) and Cl (bonded to the surface's Ir). Within the adsorbate 1 Nb–Cl bond opened. Within the slab 2 Ir–O bonds opened.", "structure_from": "r²SCAN+rVV10 in our DFT code relaxed it, after a search with a learned potential. That search was for the whole adsorbate and met this product on the way, so other products may lie lower, and the barrier to it wasn't calculated. In that functional it lies at -3.50 eV from the clean slab and the free adsorbate.", "series": ["Core levels of the products of the adsorption of the compounds MCl5 on Ir(111), with a quarter layer of O in fcc hollows (2×2), changing the central atom M"], "slab": "The slab was cut from the bulk crystal, with 4 atomic layers. The lowest 2 are held at the bulk's places. Here its cell has 64 Ir, 4 O, Nb and 5 Cl in all, on 1.02 nm², which makes 0.98 of the added species per nm².", "definition": "A binding energy is the energy that takes one electron out of that atom's core shell, with the other electrons relaxed and the nuclei held, as in the main line of an X-ray photoelectron spectrum (XPS). It counts from the Fermi level. For a shift from a gas, the clean face's work function is added. A shift is this line less the other, so that a positive one is a higher binding energy. Its initial-state part is the change in the depth of the shell's Kohn–Sham level without a hole, and its final-state part is the rest, which is negative where the hole is better screened. Satellites, multiplets and vibrations are left out.", "method": "Plane-wave PAW DFT in VASP 6.6.1, in r²SCAN, RPBE and PBEsol, all on that one structure, with a cutoff of 450 eV, real-space projectors, Gaussian smearing of 0.15 eV, a shifted 3×3 mesh, and the Coulomb kernel cut off across the vacuum. The PAW files are Ir, O, Nb_sv and Cl_GW. Each energy is the difference of two self-consistent total energies, with and without the hole (ΔSCF). The hole is spherical and has no spin, and the rest of the core is frozen. The runs have no spin. The electron goes to the Fermi level. Our own classical correction, for a charge and its mirror image with the calculated dipole, takes out the repulsion of the hole's periodic images. Charges are Bader's, from critic2, and count the hole's own. They're only a rough guide to a shift, since a hole makes its atom's basin swell, and the border between two atoms of one element moves easily. So a species' gain of Bader electrons overstates what the hole draws from the slab, most of all where its atom is bonded to the surface. A bond here is a distance within about 0.4 Å of the sum of two covalent radii.", "scale": "The calculation gives only differences, so each functional is made to match one measured line of each element, which no shift depends on: Nb 3d5/2 at 202.3 eV from the Fermi level in niobium (as given by the X-Ray Data Booklet); Cl 2p3/2 at 207.39 eV in HCl gas (as given by Beach, 1985); Ir 4f7/2 at 60.8 eV from the Fermi level in iridium (as given by the X-Ray Data Booklet); O 1s at 539.9 eV in H2O gas (as given by Ozaki et al., 2016).", "known_errors": "Our lab check was on faces of metals, clean and with atoms or small molecules. r²SCAN missed 19 measured shifts of the substrate's own top atoms by 0.07 eV on average, or 20% of their mean size (RPBE by 0.06 eV and PBEsol by 0.06 eV), and by 0.1 at most, and had the right sign in 15 of the 15 of 0.2 eV or more. It missed 34 binding energies by 0.20 eV on average, or 0.05% (RPBE by 0.26 eV and PBEsol by 0.27 eV), and by 0.7 at most. In a change of those from one species or surface to another it missed by 0.29 eV, or 23% of the changes' mean size. That met our own marks. It had no case like this one, with such a species on this sort of substrate, so these values' errors may be larger. A transition metal's own line in a compound is less sure: r²SCAN missed 6 measured shifts of Ti, Cr, Fe and Co between gases by 0.45 eV on average, or 18% (HSE06 by 0.30 eV). The scale of Nb is set in a metallic crystal, and carries over to other materials less well. On such scales r²SCAN's binding energies of gases were off from measurements by -0.1 to +0.1 eV for Sn, -1.2 to -0.3 eV for Ti, -1.1 to -0.3 eV for Cr, +0.3 to +0.4 eV for Fe and +0.2 to +0.9 eV for Co (at most 0.3%), and no other element was tested. A distance between such a line and another element's has that error too, and shifts between like compounds should be surer. On the molecules by which we chose the PAW files, r²SCAN's shifts differed on average from those of all-electron PySCF, whose whole core relaxes, by 0.12 eV for Nb (5%; 2 molecules; 0.08 eV in the final-state part alone), 0.09 eV for Cl (3%; 7 molecules; 0.03 eV in the final-state part alone) and 0.03 eV for O (2%; 8 molecules; 0.05 eV in the final-state part alone). No all-electron calculation has tested the frozen core of Ir. In tests on Al, Cu or Ru, a line moved by 0.02 eV on average and 0.07 at most with the holes twice as far apart, at the same coverage (6 holes, in PBEsol); by 0.01 eV on average and 0.02 at most with a finer k-mesh (6 holes, in PBEsol); by 0.04 eV on average and 0.14 at most with a cutoff of 600 eV and exact projectors (6 holes, in r²SCAN). At the top of a tall species the holes' distance moved one by 0.11 eV. No thicker slab of a metal was tested. No shift of a surface species from a free molecule was checked against measurements, and such a one also has the error of the face's vacuum level. The lines are for this coverage, and include the field of the species in the other cells. In three PBEsol tests outside metals, a quarter of the coverage moved a line by 0.14 to 0.37 eV, or 14 to 27% of the species' change to the vacuum level. A line also depends on its structure: bonds 0.02 Å shorter moved one molecule's Hf 4f by 0.22 eV.", "not_calculated": "The lines of 1 further sort of atom in or beside the species.", "substrate": {"about": "Its own lines are of a hole in a supercell of 64 atoms of the bulk crystal, at the slab's calculated lattice. The scales' crystals have lattices of their own, so even a pure metal's line can differ a little from the one that sets its scale.", "binding_energy_eV": {"Ir 4f7/2": {"r²SCAN": 60.81, "RPBE": 60.81, "PBEsol": 60.81}}, "clean_face's_work_function_eV": {"r²SCAN": 5.71, "RPBE": 5.47, "PBEsol": 5.73}, "work_function_with_the_species_in_r²SCAN_eV": 6.23}, "lines": [{"line": "Nb 3d5/2", "atom": "Nb1", "which_is": "Nb in Cl4Nb, bonded to 4 Cl, and to O and 2 Ir of the surface", "atoms_like_it_with_itself": 1, "bond_lengths_ang": {"Cl": [2.32, 2.44, 2.52, 2.82], "surface O": [1.78], "surface Ir": [2.61, 3.18]}, "height_over_the_clean_face's_outermost_heavy_atom_ang": 1.1, "binding_energy_eV": {"r²SCAN": 204.98, "RPBE": 204.73, "PBEsol": 204.68}, "shifts": [{"from": "free NbCl5's Nb bonded to 5 Cl", "eV": {"r²SCAN": -4.02, "RPBE": -3.98, "PBEsol": -3.72}, "initial-state_part_in_r²SCAN_eV": -1.18, "final-state_part_in_r²SCAN_eV": -2.84}], "in_r²SCAN": {"bader_charge_without_and_with_the_hole_e": [2.24, 1.86], "species'_gain_of_bader_electrons_with_the_hole": 1.21, "correction_for_the_hole's_images_already_included_eV": 0.0}}, {"line": "Cl 2p3/2", "atom": "Cl2", "which_is": "Cl, bonded to Ir of the surface", "atoms_like_it_with_itself": 1, "bond_lengths_ang": {"surface Ir": [2.29]}, "height_over_the_clean_face's_outermost_heavy_atom_ang": 1.1, "binding_energy_eV": {"r²SCAN": 196.73, "RPBE": 196.9, "PBEsol": 196.97}, "shifts": [{"from": "free NbCl5's Cl bonded to Nb (the mean of 5 such atoms, at 205.83 eV in r²SCAN, which lie from 205.43 to 206.10)", "eV": {"r²SCAN": -3.39, "RPBE": -3.35, "PBEsol": -3.14}, "initial-state_part_in_r²SCAN_eV": -0.79, "final-state_part_in_r²SCAN_eV": -2.6}], "in_r²SCAN": {"bader_charge_without_and_with_the_hole_e": [-0.35, 0.07], "species'_gain_of_bader_electrons_with_the_hole": 0.66, "correction_for_the_hole's_images_already_included_eV": -0.01}}, {"line": "Cl 2p3/2", "atom": "Cl3", "which_is": "Cl in Cl4Nb, bonded to Nb, and to Ir of the surface", "atoms_like_it_with_itself": 1, "bond_lengths_ang": {"Nb": [2.82], "surface Ir": [2.41]}, "height_over_the_clean_face's_outermost_heavy_atom_ang": 1.2, "binding_energy_eV": {"r²SCAN": 197.44, "RPBE": 197.55, "PBEsol": 197.61}, "shifts": [{"from": "free NbCl5's Cl bonded to Nb (the mean of 5 such atoms, at 205.83 eV in r²SCAN, which lie from 205.43 to 206.10)", "eV": {"r²SCAN": -2.68, "RPBE": -2.71, "PBEsol": -2.49}, "initial-state_part_in_r²SCAN_eV": -0.08, "final-state_part_in_r²SCAN_eV": -2.6}], "in_r²SCAN": {"bader_charge_without_and_with_the_hole_e": [-0.44, 0.02], "species'_gain_of_bader_electrons_with_the_hole": 0.69, "correction_for_the_hole's_images_already_included_eV": -0.01}}, {"line": "Cl 2p3/2", "atom": "Cl4", "which_is": "Cl in Cl4Nb, bonded to Nb, and to Ir of the surface", "atoms_like_it_with_itself": 2, "bond_lengths_ang": {"Nb": [2.52], "surface Ir": [2.42]}, "height_over_the_clean_face's_outermost_heavy_atom_ang": 1.2, "binding_energy_eV": {"r²SCAN": 198.07, "RPBE": 198.16, "PBEsol": 198.22}, "shifts": [{"from": "free NbCl5's Cl bonded to Nb (the mean of 5 such atoms, at 205.83 eV in r²SCAN, which lie from 205.43 to 206.10)", "eV": {"r²SCAN": -2.05, "RPBE": -2.09, "PBEsol": -1.88}, "initial-state_part_in_r²SCAN_eV": 0.39, "final-state_part_in_r²SCAN_eV": -2.44}], "in_r²SCAN": {"bader_charge_without_and_with_the_hole_e": [-0.46, 0.02], "species'_gain_of_bader_electrons_with_the_hole": 0.69, "range_of_the_like_atoms'_initial-state_shifts_from_this_one_eV": [0.0, 0.14], "correction_for_the_hole's_images_already_included_eV": -0.01}}, {"line": "Cl 2p3/2", "atom": "Cl5", "which_is": "Cl in Cl4Nb, bonded to Nb", "atoms_like_it_with_itself": 1, "bond_lengths_ang": {"Nb": [2.32]}, "height_over_the_clean_face's_outermost_heavy_atom_ang": 3.4, "binding_energy_eV": {"r²SCAN": 197.51, "RPBE": 197.63, "PBEsol": 197.67}, "shifts": [{"from": "free NbCl5's Cl bonded to Nb (the mean of 5 such atoms, at 205.83 eV in r²SCAN, which lie from 205.43 to 206.10)", "eV": {"r²SCAN": -2.6, "RPBE": -2.62, "PBEsol": -2.43}, "initial-state_part_in_r²SCAN_eV": -0.72, "final-state_part_in_r²SCAN_eV": -1.88}], "in_r²SCAN": {"bader_charge_without_and_with_the_hole_e": [-0.52, 0.04], "species'_gain_of_bader_electrons_with_the_hole": 0.84, "correction_for_the_hole's_images_already_included_eV": -0.12}}, {"line": "Ir 4f7/2", "atom": "Ir6", "which_is": "surface Ir bonded to 9 Ir, and to Cl and Nb of the species", "atoms_like_it_with_itself": 1, "bond_lengths_ang": {"Ir": "2.70 to 2.77", "species Cl": [2.42], "species Nb": [3.18]}, "height_over_the_clean_face's_outermost_heavy_atom_ang": -1.2, "binding_energy_eV": {"r²SCAN": 60.46, "RPBE": 60.46, "PBEsol": 60.48}, "shifts": [{"from": "the substrate's own line", "eV": {"r²SCAN": -0.35, "RPBE": -0.34, "PBEsol": -0.33}, "initial-state_part_in_r²SCAN_eV": -0.4, "final-state_part_in_r²SCAN_eV": 0.05}], "in_r²SCAN": {"bader_charge_without_and_with_the_hole_e": [0.05, -0.11], "correction_for_the_hole's_images_already_included_eV": 0.0}}, {"line": "O 1s", "atom": "O7", "which_is": "surface O bonded to Ir, and to Nb of the species", "atoms_like_it_with_itself": 1, "bond_lengths_ang": {"Ir": [2.07], "species Nb": [1.78]}, "height_over_the_clean_face's_outermost_heavy_atom_ang": 0.9, "binding_energy_eV": {"r²SCAN": 529.85, "RPBE": 529.92, "PBEsol": 530.11}, "in_r²SCAN": {"bader_charge_without_and_with_the_hole_e": [-0.87, -0.62], "correction_for_the_hole's_images_already_included_eV": 0.0}}, {"line": "Ir 4f7/2", "atom": "Ir8", "which_is": "surface Ir bonded to 9 Ir, and to Cl of the species", "atoms_like_it_with_itself": 2, "bond_lengths_ang": {"Ir": "2.67 to 2.76", "species Cl": [2.29]}, "height_over_the_clean_face's_outermost_heavy_atom_ang": -1.2, "binding_energy_eV": {"r²SCAN": 60.62, "RPBE": 60.63, "PBEsol": 60.64}, "shifts": [{"from": "the substrate's own line", "eV": {"r²SCAN": -0.19, "RPBE": -0.18, "PBEsol": -0.17}, "initial-state_part_in_r²SCAN_eV": -0.22, "final-state_part_in_r²SCAN_eV": 0.03}], "in_r²SCAN": {"bader_charge_without_and_with_the_hole_e": [0.16, -0.03], "range_of_the_like_atoms'_initial-state_shifts_from_this_one_eV": [0.0, 0.09], "correction_for_the_hole's_images_already_included_eV": 0.0}}, {"line": "Ir 4f7/2", "atom": "Ir9", "which_is": "surface Ir bonded to 9 Ir, and to Nb of the species", "atoms_like_it_with_itself": 1, "bond_lengths_ang": {"Ir": "2.61 to 2.78", "species Nb": [2.61]}, "height_over_the_clean_face's_outermost_heavy_atom_ang": -1.3, "binding_energy_eV": {"r²SCAN": 60.49, "RPBE": 60.5, "PBEsol": 60.49}, "shifts": [{"from": "the substrate's own line", "eV": {"r²SCAN": -0.31, "RPBE": -0.31, "PBEsol": -0.31}, "initial-state_part_in_r²SCAN_eV": -0.44, "final-state_part_in_r²SCAN_eV": 0.13}], "in_r²SCAN": {"bader_charge_without_and_with_the_hole_e": [-0.26, -0.4], "correction_for_the_hole's_images_already_included_eV": 0.0}}], "agreement_of_the_functionals": {"shifts_whose_sign_they_agree_on": 8, "shifts_whose_sign_they_disagree_on": 0, "their_mean_span": "0.15 eV, or 8% of the shifts' mean size"}, "clean_face's_top_atoms'_binding_energies_in_r²SCAN_eV": ["O bonded to 3 Ir, 0.0 Å deep: 530.22", "Ir bonded to O and 9 Ir, 1.2 Å deep: 60.71", "Ir bonded to 9 Ir, 1.3 Å deep: 60.08", "Ir bonded to 12 Ir, 3.4 Å deep: 60.88"], "structure": {"about": "In Å, with z along the outward normal. The atoms with lines are numbered, and the rest of the species and the slab's nearest atoms follow.", "cell_ang": [[10.844, 0.0, 0.0], [-5.422, 9.391, 0.0], [0.0, 0.0, 22.0]], "atoms": ["Nb1 0.00 0.00 0.00", "Cl2 -3.96 -1.51 -0.05", "Cl3 1.53 2.36 0.10", "Cl4 -2.11 1.38 0.02", "Cl5 0.07 0.37 2.29", "Ir6 1.70 -1.40 -2.29", "O7 -0.99 -1.45 -0.28", "Ir8 -3.73 -1.40 -2.33", "Ir9 0.34 0.96 -2.40", "Cl 2.01 -1.38 0.11", "Ir -1.02 -1.46 -2.35", "Ir 1.72 3.17 -2.17", "Ir -2.38 1.00 -2.35", "Ir 0.34 -0.61 -4.53", "Ir -2.38 -0.62 -4.49", "Ir -1.01 1.74 -4.57", "Ir 1.72 1.74 -4.56", "Ir -1.01 3.28 -2.41", "Ir 4.40 -1.46 -2.35", "Ir -3.72 -2.95 -4.55", "Ir -5.06 -0.62 -4.56", "Ir 3.10 -3.74 -2.33", "Ir 3.07 0.95 -2.38", "Ir -5.18 -3.71 -2.33", "Ir 1.69 -2.94 -4.56", "Ir -5.06 1.00 -2.34", "Ir 0.31 -3.77 -2.35", "Ir -2.29 -3.75 -2.34", "Ir 3.05 -0.62 -4.57", "O -3.75 -4.45 -1.18", "O -6.42 0.15 -1.11", "O 1.71 -4.53 -1.08", "Ir -3.75 3.28 -2.36"]}, "run_times": ["the ground state of a slab in VASP, in PBEsol and then RPBE and then r²SCAN (74 atoms): 3,114 s on 16 vCPUs (AMD EPYC).", "a core hole of a slab in VASP, in PBEsol and then RPBE and then r²SCAN, 9 runs (74 atoms): 2,057 to 4,273 s each on 16 vCPUs (AMD EPYC, Intel Xeon)."]}